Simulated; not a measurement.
{"material": "CoAs on 6H-SiC(0001)", "family": "contacts to silicon carbide", "design": {"semiconductor": "6H-SiC", "face": "(0001)", "contact": "CoAs"}, "name": "CoAs on 6H-SiC(0001)", "semiconductor": "6H-SiC", "semiconductor_face": "(0001)", "contact": "CoAs", "contact_structure": "relaxed from COD 9007662", "contact_space_group": "Pnma", "spin": "collinear, started from parallel moments", "terminating_element": null, "segregated_element": null, "method": "Periodic cells of alternating semiconductor and contact, each with two interfaces and its own orientation of the contact, which takes the strain. The learned potential PET-MAD chose each cell's endings and arrangement. Our DFT code then relaxed all but the semiconductor's middle in r²SCAN (PAW, 480 eV). A barrier joins r²SCAN's Fermi level to the bulk's HSE06 band edges through the electrostatic potential in that middle, with spin–orbit coupling in the valence edge. It is the named face's, and the interface energy is the mean of that face's and the opposite one's. The interface energy is against the bulk semiconductor and the strained contact, whose strain energy is r²SCAN's, at the chemical potentials given, which are in the middle of any range that is left free, and against the pure element for any added atoms. What any stress in that crystal adds to their difference is taken out. The comparison with measurements doesn't test that strain energy. The interface energy with no reservoir has each cell at the potentials that favour it least, of those that the two crystals allow. A relaxation has settled once its forces are under 0.12 eV/Å and the next step promises under 0.03 eV, or once they are under 0.35 eV/Å and two steps have gained under 0.03 eV.", "check_against_measurements": {"summary": "This method failed its comparison with measurements on such contacts. Against 8 published barriers of cleanly laid or reacted contacts on bare 6H-SiC, it was 0.39 eV off (root mean square), and 0.18 eV too high on average. Seven more, on oxygen-covered 3C-SiC, were 0.71 eV too low. Over all 15, the difference between two contacts was 0.51 eV off, which is worse than the 0.41 eV of predicting none, and had the right sign in only 12 of 23 pairs that differ by 0.2 eV or more. Most compounds, and interface energies, are unchecked. The calculated gaps are 0.11 to 0.14 eV under the measured ones in Hara's thesis (Kyoto University). So these values are this method's, and aren't known to be a real contact's.", "properties": {}}, "notes": ["with one cell, the barrier is that of the arrangement found, and another search could give a different one", "on this polar face the barrier is rough, as the potential's slope in the semiconductor's middle is followed in a straight line to the face", "arsenic's chemical potential is against its layers as r²SCAN relaxed them, which lie much further apart than in grey arsenic", "every interface is clean and at 0 K; the search lets the outer 3 to 4 Å of each crystal mix, which for a reactive metal can take up most or all of the contact, as that may be only 11 Å thick", "the search is short and can miss the lowest arrangement, and the barriers have no image lowering or band bending", "the k-mesh is shifted to leave out the zone's centre, so states at a band's very edge aren't sampled; a negative barrier means that the Fermi level lies in the band, and its size is rough", "VASP supplied the band edges' small steps from the k-mesh to the true extrema, and the spin–orbit shift", "the search could add or remove outer atoms, so the element that meets the contact needn't be the one that usually ends this face"], "electron_barrier_eV": 1.29, "hole_barrier_eV": 1.62, "hse06_band_gap_eV": 2.91, "interface_energy_J_per_m2": 1.32, "interface_energy_with_no_reservoir_J_per_m2": null, "values_are": "means over the cells", "cells_without_a_result": 1, "barrier_standard_error_eV": 0.27, "barrier_standard_error_is": "from the 0.27 eV by which such a contact's cells usually scatter", "chemical_potentials_against_the_elements_eV": {"Si": -0.36, "C": -0.36, "Co": -0.2, "As": -0.2}, "cells": [{"contact_face": "(010)", "contact_strains_percent": [5.0, 2.1], "area_angstrom2": 32.8, "formula": "C32As16Co18Si36", "electron_barrier_eV": 1.29, "hole_barrier_eV": 1.62, "interface_energy_J_per_m2": 1.32, "rough_electron_barrier_at_the_opposite_face_eV": 0.56, "k_mesh": [6, 4, 1], "largest_force_eV_per_angstrom": 0.079, "relaxation_settled": true, "thickest_mixed_layer_angstrom": 0.0, "contact_atoms": 34, "contact_atoms_over_3.6_angstrom_from_the_semiconductors": 24, "structure_from_the_learned_potential": {"lattice_angstrom": [[0.0, 5.329, 0.0], [-6.153, 0.0, 0.0], [0.008, 2.287, 36.163]], "species": ["Co", "Co", "As", "As", "As", "As", "Co", "Co", "Co", "Co", "Si", "Si", "Si", "Si", "C", "C", "C", "C", "Si", "Si", "Si", "Si", "C", "C", "C", "C", "Si", "Si", "Si", "Si", "C", "C", "C", "C", "Si", "Si", "Si", "Si", "C", "C", "C", "C", "Si", "Si", "Si", "Si", "C", "C", "C", "C", "Si", "Si", "Si", "Si", "C", "C", "C", "C", "Si", "Si", "Si", "Si", "C", "C", "C", "C", "Si", "Si", "Si", "Si", "C", "C", "C", "C", "Si", "Si", "Si", "Si", "As", "As", "Co", "Co", "Co", "Co", "As", "As", "Co", "Co", "As", "As", "As", "As", "Co", "Co", "Co", "Co", "As", "As", "As", "As", "Co", "Co"], "cartesian_positions_angstrom": [[-5.162, 1.578, -13.697], [-5.606, 4.244, -13.699], [-1.233, 2.752, -13.583], [-3.381, 0.086, -13.582], [-4.026, 3.014, -12.123], [-0.588, 0.355, -12.121], [-1.89, 2.516, -11.265], [-2.724, 5.18, -11.264], [-4.89, 1.14, -11.063], [-5.875, 3.808, -11.062], [-3.08, 1.545, -9.734], [-1.535, 4.207, -9.733], [-0.138, 2.049, -9.739], [-4.473, 4.711, -9.738], [-0.038, 1.8, -7.876], [-4.578, 4.465, -7.874], [-1.533, 4.416, -7.86], [-3.084, 1.752, -7.86], [-6.149, 0.006, -7.261], [-4.62, 2.67, -7.261], [-3.057, 5.322, -7.201], [-1.559, 2.657, -7.201], [-3.071, 5.327, -5.331], [-4.62, 2.666, -5.366], [0.002, 0.002, -5.366], [-1.546, 2.662, -5.331], [-4.616, 4.44, -4.715], [-0.0, 1.775, -4.715], [-1.533, 4.441, -4.707], [-3.083, 1.777, -4.707], [-4.615, 4.441, -2.831], [0.0, 1.776, -2.831], [-1.538, 4.441, -2.831], [-3.077, 1.776, -2.831], [0.0, 3.553, -2.204], [-1.538, 0.888, -2.204], [-3.077, 3.553, -2.204], [-4.615, 0.888, -2.204], [0.0, 3.553, -0.317], [-1.538, 0.888, -0.317], [-3.077, 3.553, -0.317], [-4.615, 0.888, -0.317], [-3.077, 5.329, 0.314], [-4.615, 2.664, 0.314], [0.0, 0.0, 0.314], [-1.538, 2.664, 0.314], [-3.077, 5.329, 2.206], [-4.615, 2.664, 2.206], [0.0, 0.0, 2.206], [-1.538, 2.664, 2.206], [0.0, 3.553, 2.831], [-1.538, 0.888, 2.831], [-3.077, 3.553, 2.831], [-4.615, 0.888, 2.831], [-0.001, 3.556, 4.72], [-1.538, 0.886, 4.722], [-3.077, 3.551, 4.722], [-4.614, 0.891, 4.72], [-4.614, 4.444, 5.341], [-0.001, 1.779, 5.341], [-1.542, 4.439, 5.352], [-3.073, 1.775, 5.352], [-6.153, 1.781, 7.224], [-4.616, 4.446, 7.223], [-3.07, 1.776, 7.253], [-1.546, 4.44, 7.254], [-4.622, 2.674, 7.85], [-6.147, 0.009, 7.85], [-1.521, 2.66, 7.88], [-3.095, 5.325, 7.88], [-4.621, 2.67, 9.716], [-6.151, 5.335, 9.717], [-1.5, 2.659, 9.817], [-3.118, 5.324, 9.817], [-3.086, 1.808, 10.311], [-1.531, 4.472, 10.313], [-4.679, 4.408, 10.49], [-6.091, 1.744, 10.492], [-1.118, 4.942, 12.583], [-3.49, 2.277, 12.584], [-5.649, 1.267, 12.749], [-5.114, 3.93, 12.749], [-2.082, 1.184, 14.19], [-2.529, 3.848, 14.19], [-0.364, 2.757, 14.197], [-4.247, 0.092, 14.197], [-5.619, 1.167, 15.793], [-5.145, 3.831, 15.796], [-1.264, 4.98, 15.869], [-3.345, 2.316, 15.87], [-4.35, 0.071, 17.503], [-0.258, 2.733, 17.503], [-2.052, 1.238, 17.538], [-2.556, 3.904, 17.539], [-5.636, 1.16, 19.174], [-5.122, 3.824, 19.173], [-1.26, 4.982, 19.208], [-3.344, 2.318, 19.21], [-4.318, 0.076, 20.841], [-0.284, 2.741, 20.842], [-2.055, 1.212, 20.888], [-2.546, 3.878, 20.889]]}, "structure_relaxed_in_r2scan": {"lattice_angstrom": [[0.0, 5.329, 0.0], [-6.153, 0.0, 0.0], [0.002, 2.29, 36.185]], "species": ["Co", "Co", "As", "As", "As", "As", "Co", "Co", "Co", "Co", "Si", "Si", "Si", "Si", "C", "C", "C", "C", "Si", "Si", "Si", "Si", "C", "C", "C", "C", "Si", "Si", "Si", "Si", "C", "C", "C", "C", "Si", "Si", "Si", "Si", "C", "C", "C", "C", "Si", "Si", "Si", "Si", "C", "C", "C", "C", "Si", "Si", "Si", "Si", "C", "C", "C", "C", "Si", "Si", "Si", "Si", "C", "C", "C", "C", "Si", "Si", "Si", "Si", "C", "C", "C", "C", "Si", "Si", "Si", "Si", "As", "As", "Co", "Co", "Co", "Co", "As", "As", "Co", "Co", "As", "As", "As", "As", "Co", "Co", "Co", "Co", "As", "As", "As", "As", "Co", "Co"], "cartesian_positions_angstrom": [[-5.174, 1.552, -13.711], [-5.594, 4.216, -13.711], [-1.235, 2.777, -13.562], [-3.38, 0.112, -13.562], [-4.084, 3.203, -12.131], [-0.531, 0.539, -12.132], [-1.949, 2.504, -11.224], [-2.666, 5.168, -11.224], [-4.781, 1.263, -11.07], [-5.988, 3.929, -11.07], [-3.044, 1.514, -9.693], [-1.572, 4.178, -9.692], [-0.118, 2.09, -9.793], [-4.497, 4.754, -9.793], [-0.038, 1.793, -7.908], [-4.577, 4.458, -7.908], [-1.544, 4.395, -7.835], [-3.072, 1.731, -7.835], [-6.147, -0.004, -7.284], [-4.622, 2.661, -7.284], [-3.067, 5.304, -7.194], [-1.548, 2.639, -7.194], [-3.074, 5.321, -5.322], [-4.619, 2.666, -5.373], [0.004, 0.002, -5.373], [-1.542, 2.657, -5.322], [-4.618, 4.436, -4.72], [0.003, 1.771, -4.72], [-1.532, 4.438, -4.712], [-3.083, 1.774, -4.712], [-4.615, 4.441, -2.831], [0.0, 1.776, -2.831], [-1.538, 4.441, -2.831], [-3.077, 1.776, -2.831], [0.0, 3.553, -2.204], [-1.538, 0.888, -2.204], [-3.077, 3.553, -2.204], [-4.615, 0.888, -2.204], [0.0, 3.553, -0.317], [-1.538, 0.888, -0.317], [-3.077, 3.553, -0.317], [-4.615, 0.888, -0.317], [-3.077, 5.329, 0.314], [-4.615, 2.664, 0.314], [0.0, 0.0, 0.314], [-1.538, 2.664, 0.314], [-3.077, 5.329, 2.206], [-4.615, 2.664, 2.206], [0.0, 0.0, 2.206], [-1.538, 2.664, 2.206], [0.0, 3.553, 2.831], [-1.538, 0.888, 2.831], [-3.077, 3.553, 2.831], [-4.615, 0.888, 2.831], [-0.002, 3.552, 4.716], [-1.539, 0.883, 4.717], [-3.076, 3.548, 4.717], [-4.613, 0.888, 4.716], [-4.613, 4.44, 5.341], [-0.002, 1.775, 5.341], [-1.542, 4.437, 5.353], [-3.072, 1.772, 5.353], [-6.153, 1.772, 7.218], [-4.614, 4.436, 7.218], [-3.07, 1.769, 7.248], [-1.544, 4.433, 7.248], [-4.623, 2.664, 7.854], [-6.144, -0.0, 7.853], [-1.52, 2.653, 7.883], [-3.094, 5.318, 7.883], [-4.623, 2.662, 9.716], [-6.143, 5.326, 9.715], [-1.502, 2.657, 9.816], [-3.112, 5.321, 9.816], [-3.089, 1.803, 10.313], [-1.524, 4.468, 10.313], [-4.675, 4.397, 10.494], [-6.092, 1.732, 10.494], [-1.093, 4.931, 12.58], [-3.52, 2.267, 12.58], [-5.688, 1.285, 12.76], [-5.078, 3.95, 12.76], [-2.078, 1.2, 14.18], [-2.534, 3.864, 14.179], [-0.378, 2.808, 14.18], [-4.234, 0.144, 14.18], [-5.63, 1.198, 15.777], [-5.135, 3.863, 15.777], [-1.269, 4.991, 15.88], [-3.343, 2.327, 15.88], [-4.35, 0.097, 17.499], [-0.262, 2.762, 17.499], [-2.063, 1.262, 17.571], [-2.548, 3.927, 17.572], [-5.648, 1.183, 19.178], [-5.116, 3.847, 19.178], [-1.253, 4.992, 19.234], [-3.358, 2.328, 19.234], [-4.319, 0.103, 20.858], [-0.292, 2.768, 20.858], [-2.069, 1.243, 20.905], [-2.542, 3.908, 20.905]]}}], "notes_on_the_results": {"why_null": "Values of interface_energy_with_no_reservoir_J_per_m2 that aren't known to be sound are left out.", "notes": ["the search could add or remove atoms at the chemical potentials given, as if from a reservoir, and the interface energy includes what that gained", "the learned potential has no spin; in r²SCAN the moments were started parallel, and some may have turned over; no other start was tried, though another order may lie lower, and the real crystal may be antiferromagnetic or nonmagnetic"]}, "run_times": ["structure search with the learned potential PET-MAD, 2 runs (102 to 198 atoms): 336 to 1,327 s each on 16 vCPUs (AMD EPYC, Intel Xeon).", "r²SCAN relaxation in our DFT code (102 atoms): 281 s on 16 vCPUs (Intel Xeon).", "r²SCAN single point in our DFT code (102 atoms): 427 s on 16 vCPUs (Intel Xeon).", "r²SCAN single point in our DFT code, with no result as it passed its time limit: 48,004 s on 16 vCPUs (Intel Xeon).", "r²SCAN relaxation of the bulk contact, strained and unstrained, in our DFT code (8 atoms): 125 s on 4 vCPUs (AMD EPYC)."]}